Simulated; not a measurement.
{"formula": "Rb4Mo5O15(SeO3)2·2H2O", "space_group": "C2", "property": "relaxed structure and formation energy", "method": {"name": "r²SCAN", "program": "dft", "known_error": "On oxides and halides in our tests, it missed measured formation enthalpies by 0.07 eV per atom and volumes by 1% on average. Its competing phases and elements may have used any of our builds. Put on one zero, their energies agreed within 0.13 meV per atom in nine of ten, but about one magnetic run in fifty ended in another state."}, "notes": ["The hull is built from a list of measured and predicted phases of these elements, in the same method. Most of those were relaxed by a learned potential and then loosely by DFT, which in a few left the potential's cell as it was.", "In our tests the cohesive energies of 22 transition metals missed by 0.4 eV per atom on average, and a compound carries its elements' errors in proportion.", "A label such as Rb1 counts that element's sites, in the structure's order.", "Our list of phases has no other structure of this formula, so none was compared.", "In a wide-gap oxide of Ti, V, Nb, Ta, Mo or W, the gap in r²SCAN is typically 0 to 15% below the measured edge of absorption, by our tests."], "structure": {"cell": {"a": 19.811, "b": 10.281, "c": 12.183, "beta": 108.85}, "sites": [["Rb", "4c", 0.0123, 0, 0.2465], ["Rb", "4c", 0.1734, 0.8053, 0.7696], ["Rb", "4c", 0.1805, 0.2109, 0.9186], ["Rb", "4c", 0.1881, 0.761, 0.4149], ["Mo", "2a", 0, 0.3381, 0], ["Mo", "2b", 0, 0.6374, 0.5], ["Mo", "4c", 0.0986, 0.8454, 0.0408], ["Mo", "4c", 0.0991, 0.127, 0.5609], ["Mo", "4c", 0.1444, 0.4432, 0.629], ["Mo", "4c", 0.1464, 0.5338, 0.1071], ["H", "4c", 0.1903, 0.2035, 0.2253], ["H", "4c", 0.1638, 0.2747, 0.3754], ["H", "4c", 0.193, 0.0675, 0.1739], ["H", "4c", 0.1975, 0.395, 0.3369], ["Se", "4c", 0.0074, 0.6193, 0.83], ["Se", "4c", 0.0196, 0.3575, 0.3377], ["O", "2a", 0, 0.894, 0], ["O", "2b", 0, 0.0853, 0.5], ["O", "4c", 0.0339, 0.2355, 0.9197], ["O", "4c", 0.0419, 0.7406, 0.4315], ["O", "4c", 0.0552, 0.311, 0.6296], ["O", "4c", 0.056, 0.5109, 0.9321], ["O", "4c", 0.0568, 0.7542, 0.8582], ["O", "4c", 0.0594, 0.4659, 0.446], ["O", "4c", 0.0596, 0.6658, 0.1158], ["O", "4c", 0.0711, 0.2254, 0.3797], ["O", "4c", 0.0765, 0.5801, 0.633], ["O", "4c", 0.081, 0.4002, 0.1216], ["O", "4c", 0.1167, 0.064, 0.6991], ["O", "4c", 0.1297, 0.9056, 0.1805], ["O", "4c", 0.1303, 0.9549, 0.9637], ["O", "4c", 0.1363, 0.0136, 0.4954], ["O", "4c", 0.1635, 0.7028, 0.0531], ["O", "4c", 0.1651, 0.268, 0.588], ["O", "4c", 0.1862, 0.4382, 0.7752], ["O", "4c", 0.1969, 0.159, 0.1587], ["O", "4c", 0.1902, 0.5487, 0.254], ["O", "4c", 0.2017, 0.5269, 0.5757], ["O", "4c", 0.2048, 0.4467, 0.0581], ["O", "4c", 0.2061, 0.3038, 0.3581]], "relaxed_in": "r²SCAN", "before_relaxation": {"source": "a measured one from the Crystallography Open Database", "space_group": "C2", "cell": {"a": 19.615, "b": 10.247, "c": 12.076, "beta": 106.79}, "sites": [["Rb", "4c", 0.0111, 0, 0.2483], ["Rb", "4c", 0.1774, 0.8028, 0.7683], ["Rb", "4c", 0.1805, 0.2155, 0.9034], ["Rb", "4c", 0.1849, 0.7647, 0.4016], ["Mo", "2a", 0, 0.3435, 0], ["Mo", "2b", 0, 0.6408, 0.5], ["Mo", "4c", 0.0982, 0.8492, 0.0351], ["Mo", "4c", 0.0987, 0.1296, 0.554], ["Mo", "4c", 0.1432, 0.4464, 0.6194], ["Mo", "4c", 0.1461, 0.5376, 0.0987], ["H", "4c", 0.1605, 0.2052, 0.163], ["H", "4c", 0.1884, 0.2579, 0.3483], ["H", "4c", 0.198, 0.0887, 0.1738], ["H", "4c", 0.2013, 0.3909, 0.3647], ["Se", "4c", 0.0071, 0.6226, 0.8286], ["Se", "4c", 0.0193, 0.3597, 0.3357], ["O", "2a", 0, 0.8993, 0], ["O", "2b", 0, 0.0846, 0.5], ["O", "4c", 0.0343, 0.2389, 0.9181], ["O", "4c", 0.0418, 0.7446, 0.4294], ["O", "4c", 0.0554, 0.3144, 0.6273], ["O", "4c", 0.0547, 0.5155, 0.9293], ["O", "4c", 0.0563, 0.757, 0.8545], ["O", "4c", 0.0586, 0.4688, 0.4422], ["O", "4c", 0.0612, 0.6695, 0.1158], ["O", "4c", 0.0701, 0.2272, 0.3746], ["O", "4c", 0.0764, 0.5849, 0.6308], ["O", "4c", 0.0815, 0.4027, 0.119], ["O", "4c", 0.1171, 0.0654, 0.6915], ["O", "4c", 0.1285, 0.9088, 0.1727], ["O", "4c", 0.1296, 0.9594, 0.9561], ["O", "4c", 0.136, 0.0179, 0.486], ["O", "4c", 0.1639, 0.7081, 0.0424], ["O", "4c", 0.1653, 0.2712, 0.5782], ["O", "4c", 0.1866, 0.4422, 0.7638], ["O", "4c", 0.1935, 0.1649, 0.1447], ["O", "4c", 0.1931, 0.554, 0.2413], ["O", "4c", 0.1998, 0.5293, 0.5609], ["O", "4c", 0.2027, 0.4505, 0.0435], ["O", "4c", 0.2206, 0.316, 0.3689]]}}, "values": {"formation_energy_eV_per_atom": -1.817, "energy_above_hull_meV_per_atom": 1, "cohesive_energy_eV_per_atom": 4.74, "band_gap_eV": 3.12, "gap_is_direct": true, "least_direct_gap_eV": 3.12, "density_g_per_cm3": 3.82, "volume_Å3_per_atom": 15.45, "magnetic_order": "none", "dimensions_of_bonding": 3, "is_polar": true, "nearest_neighbours_Å": {"H–O": 0.97, "Se–O": 1.67, "Mo–O": 1.7, "Rb–O": 2.85}, "neighbours": {"Rb1": "10 O at 2.85 to 3.42 Å [2 more O at 3.95 to 4.02 Å]", "Rb2": "7 O at 2.86 to 3.24 Å [3 more O at 3.68 to 3.78 Å]", "Rb3": "8 O (7 at 2.89 to 3.00 and 1 at 3.49 Å) [1 more O at 3.74 Å]", "Rb4": "8 O (7 at 2.91 to 3.09 and 1 at 3.48 Å) [1 more O at 3.84 Å]", "Mo1, Mo2, Mo3 and Mo4": "6 O (4 at 1.71 to 1.92 and 2 at 2.30 to 2.38 Å) [MoO₆ octahedron, uneven bonds, angles 69 to 105°]", "Mo5": "6 O (2 at 1.70 to 1.71, 2 at 1.95 to 1.96 and 2 at 2.23 to 2.33 Å, the nearest two 105° apart) [MoO₆ octahedron, uneven bonds, angles 70 to 105°]", "Mo6": "6 O (4 at 1.72 to 1.93 and 2 at 2.22 to 2.31 Å) [MoO₆ octahedron, uneven bonds, angles 71 to 104°]", "H1, H2 and H4": "1 O at 0.97 to 0.98 Å, facing 1 O at 1.86 to 1.92 Å (O–H···O 160 to 169°)", "H3": "1 O at 0.97 Å, facing 1 O at 2.10 Å (O–H···O 150°)", "Se1 and Se2": "3 O at 1.67 to 1.73 Å [SeO₃ trigonal pyramid]", "O1 and O2": "2 Mo at 1.91 to 1.92 Å (150 to 154° apart) and 2 Rb at 3.13 to 3.29 Å", "O3, O14 and O16": "1 Mo at 1.71 to 1.73 Å and 2 Rb at 2.87 to 3.23 Å", "O4 and O22": "1 Mo at 1.71 to 1.72 Å and 2 Rb (1 at 2.98 to 3.06 and 1 at 3.42 to 3.48 Å)", "O5, O6, O8 and O9": "1 Se at 1.71 to 1.73 Å and 2 Mo at 2.22 to 2.38 Å", "O7": "1 Se at 1.67 Å, 1 Mo at 2.31 Å (Se–O–Mo 123°) and 2 Rb at 2.90 and 2.96 Å", "O10": "1 Se at 1.68 Å, 1 Mo at 2.33 Å (Se–O–Mo 125°) and 1 Rb at 2.85 Å", "O11, O17 and O18": "2 Mo at 1.91 to 1.96 Å (122 to 124° apart) and 1 Rb at 2.92 to 3.12 Å", "O12": "2 Mo at 1.91 and 1.93 Å (126° apart)", "O13 and O15": "1 Mo at 1.71 to 1.73 Å and 3 Rb at 2.91 to 3.17 Å", "O19 and O21": "1 Mo at 1.70 to 1.72 Å and 1 Rb at 2.94 Å", "O20": "2 H at 0.97 Å (105° apart) and 2 Rb at 2.86 and 2.89 Å (Rb–O–Rb 90°)", "O23": "1 Mo at 1.72 Å and 3 Rb (1 at 2.91, 1 at 3.01 and 1 at 3.49 Å)", "O24": "2 H at 0.97 and 0.98 Å (105° apart) and 2 Rb at 2.91 and 3.24 Å (Rb–O–Rb 92°)"}, "shortest_distances_of_other_pairs_Å": {"Mo–Mo": 3.36, "Rb–Mo": 3.81}, "lowest_mixture_of_other_formulas": [{"formula": "Rb2Mo3O9(SeO3)", "space_group": "P6_3", "share_of_atoms": 0.711, "formation_energy_eV_per_atom": -1.985, "structure_is_from": "the Materials Project"}, {"formula": "H2O", "space_group": "Cmc2_1", "share_of_atoms": 0.158, "formation_energy_eV_per_atom": -1.045, "structure_is_from": "the Materials Project"}, {"formula": "Rb2MoO3(SeO3)", "space_group": "Pnma", "share_of_atoms": 0.132, "formation_energy_eV_per_atom": -1.849, "structure_is_from": "the Materials Project"}], "energy_above_that_mixture_meV_per_atom": 1}, "measured": ["Measured at an unlisted temperature: a = 19.615 Å, b = 10.247 Å, c = 12.076 Å and β = 106.79° (Kong et al., Dalton Transactions, 2012; COD 7018904). The relaxed volume is 1.1% larger. In the measured cell, the relaxed fractional coordinates put every atom but H within 0.29 Å of its measured place, and every H within 0.81 Å. A measured place of H is often rough, above all where it was found with X-rays, which hardly see H and put it too near the atom that it is bonded to.", "Measured: volume 15.29 Å³/atom (293 K, diffraction)."], "notes_on_the_results": {"notes": ["DFT reaches this structure both by itself and after a learned potential has taken the relaxation's first steps. No distortion of lower symmetry was looked for, except any that an order of spins or orbitals brings, so the crystal may be unstable against one.", "Through their 6 O, Mo1, Mo2, Mo5 and Mo6 each share edges with 2 Mo, and corners with 2 Se. Through their 6 O, Mo3 and Mo4 each share an edge with 1 Mo, and corners with 1 Mo (Mo–O–Mo 150 to 154°) and 2 Se. Through its 3 O, each Se shares corners with 5 Mo. That count leaves out Rb.", "The formation energy is relative to bcc Rb, bcc Mo, H₂ molecules, trigonal Se and O₂ molecules.", "The relaxed crystal is itself among the listed phases, one from the Materials Project, and the Materials Project or the COD lists a sample in its space group.", "No moments survive from a start with parallel spins.", "The band gap is direct, at the zone-boundary point k = (1, 0, 0). The valence bands are as high at Γ, to within 0.01 eV. Here k is in the reciprocal axes of the conventional cell."]}, "run_times": {"relaxation_and_ground_state": ["The learned potential PET-MAD, first guess at the structure, which DFT may not use (76 atoms): 29 s on 4 vCPUs (Intel Xeon).", "r²SCAN single point, 3 runs (76 atoms): from 57 s (15 k-points, spin-polarised) to 72 s (36 k-points) on 16 vCPUs (Intel Xeon), summing to 3.2 min.", "r²SCAN relaxation, 2 runs (76 atoms): 66 s (12 k-points, 8 steps) and 2.1 min (9 k-points, 18 steps) on 16 vCPUs (Intel Xeon).", "r²SCAN single point with band energies, 2 runs (76 atoms, 12 k-points): 71 s (bands at 32 k-points) and 81 s (bands at 18 k-points) on 16 vCPUs (Intel Xeon).", "Together these used 2.4 vCPU-hours."]}}